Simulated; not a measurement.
{"series": "XPS shifts: pairs of H in oxygen vacancies in amorphous Ga–Zn oxide (Ga:Zn = 2:1)", "what_changes": "the site", "about": "These values are gathered from the members' own records, and the series may have further members that aren't given here. A pair of members is compared in the methods that have both. The methods disagree on it if two put it in opposite orders, each by more than any stated margin, and it's otherwise too close to tell if one is within that margin. Signs are counted likewise. A percentage is null where the mean size is within the margin. Agreement between methods doesn't show that they're right.", "quantities": [{"quantity": "the change from the perfect film in the mean initial-state shift of the O within 4 Å of the defect at charge 0, in eV", "methods_and_checks": ["Plane-wave PAW DFT in VASP 6.6.1, with the potentials In_d, Ga_d_GW, Zn, O and H, at 450 eV, in a periodic amorphous cell of about 72 metal atoms, made self-consistent at the one k-point (¼, ¼, ¼). Each run begins with a rough one in PBEsol, which in a charged cell gives a BRMIX warning, as it starts from neutral atoms. Every run is a single point at a structure that r²SCAN relaxed in our DFT code, in a cell that a learned potential had quenched. A defect's structure is a minimum from a search about one site. It needn't be the lowest there, nor its charge the stable one. The cell has one defect for about 100 O, and a uniform background cancels any charge. Its O are matched to the perfect film's by the least movement, which also names any vacant site, and a distance from the defect is from the nearest of that site and its H. r²SCAN and LAK are meta-GGAs, and HSE06 is a screened hybrid. A shift is a core electron's binding energy, as XPS sees it, less its element's mean in the perfect cell. An initial-state shift has no hole, and is that of the depth of r²SCAN's 1s level, for the metals too. A shift with the hole comes from the cost in total energy of taking an electron from one atom's O 1s, In 3d, Ga 2p or Zn 2p shell and out of the cell, while the valence electrons relax, without spin, and the atoms and the other core electrons are held. That cost less the 1s level's depth is set against its mean over eight O, or two atoms of that metal, drawn at random from the perfect cell, and the difference is added to the initial-state shift. A defect's cell is aligned with the perfect one on the levels of the half of the atoms that lie furthest from the defect. The atoms described are any hydroxyl's O, the nearest metal to any H on metal and, where electrons are trapped, the nearby metal or pair of metals whose spheres gain most s electrons in r²SCAN. Beside an H, those must also match the metals that hold the electrons in our DFT code. If that leaves no O or no metal, the most changed one is added, which is that within 4 Å whose 1s level the defect moves most, up or down. In, Ga and Zn count as bonded to O within 2.65, 2.35 and 2.5 Å, and to H within 2.45, 2.2 and 2.25, and H to O within 1.3. An initial-state shift can have the wrong sign beside a defect: in our first 450 or so defects, r²SCAN's hole added 0.4 to 1.0 eV at a hydroxyl, and took 0.3 to 1.0 eV from a metal with trapped electrons, 0.2 ± 0.1 from a hydride's metal and 0.1 ± 0.2 from an O beside a vacancy. Beside a charged defect that was alone, with no free carriers, the shifts would be roughly 0.2 eV higher for each positive charge and lower for each negative one, which can be 100% of them, and that isn't added. The few drawn atoms leave the zero of the shifts with a hole unsure by about 0.04 eV, or 8% of a shift of 0.5 eV. In five defects' cells, a cutoff of 600 eV or four k-points moved r²SCAN's shifts by at most 0.01 eV, or 2% of their mean size. Between gases, such shifts were within about 5% of those of PySCF with all electrons, though each metal had only two or three gases. No larger cell was tried, and no second code has repeated a film. Against hydroxyls' measured O 1s shifts in eight crystalline hydroxides and oxyhydroxides, r²SCAN's were 14% (0.16 eV) off on average, mostly too small, which passes our bar of 25%. LAK's and HSE06's were 12% off. In amorphous InGaZnO₄, ZnGa₂O₄ and ZnAl₂O₄, seven separations of O 1s from a metal's line, less the same in that metal's own oxide, were 92% (0.23 eV) off in r²SCAN, which misses that bar, though the sources themselves scatter by 0.1 to 0.3 eV. The shifts of metal–metal bonds in GaSe and InSe had the right sign and were 33% too small, but are too few for a test. No shift at a vacancy or a hydride was checked."], "members": [{"member": "cell 1, site 114", "r²SCAN": -0.04}, {"member": "cell 2, site 156", "r²SCAN": 0.1}, {"member": "cell 3, site 93", "r²SCAN": 0.01}, {"member": "cell 4, site 104", "r²SCAN": 0.28}, {"member": "cell 5, site 164", "r²SCAN": -0.02}, {"member": "cell 6, site 79", "r²SCAN": -0.01}, {"member": "cell 7, site 112", "r²SCAN": -0.1}, {"member": "cell 8, site 138", "r²SCAN": 0.05}]}, {"quantity": "the change from the perfect film in the number of the cell's O with an initial-state shift of over +0.8 eV at charge 0", "methods_and_checks": ["Plane-wave PAW DFT in VASP 6.6.1, with the potentials In_d, Ga_d_GW, Zn, O and H, at 450 eV, in a periodic amorphous cell of about 72 metal atoms, made self-consistent at the one k-point (¼, ¼, ¼). Each run begins with a rough one in PBEsol, which in a charged cell gives a BRMIX warning, as it starts from neutral atoms. Every run is a single point at a structure that r²SCAN relaxed in our DFT code, in a cell that a learned potential had quenched. A defect's structure is a minimum from a search about one site. It needn't be the lowest there, nor its charge the stable one. The cell has one defect for about 100 O, and a uniform background cancels any charge. Its O are matched to the perfect film's by the least movement, which also names any vacant site, and a distance from the defect is from the nearest of that site and its H. r²SCAN and LAK are meta-GGAs, and HSE06 is a screened hybrid. A shift is a core electron's binding energy, as XPS sees it, less its element's mean in the perfect cell. An initial-state shift has no hole, and is that of the depth of r²SCAN's 1s level, for the metals too. A shift with the hole comes from the cost in total energy of taking an electron from one atom's O 1s, In 3d, Ga 2p or Zn 2p shell and out of the cell, while the valence electrons relax, without spin, and the atoms and the other core electrons are held. That cost less the 1s level's depth is set against its mean over eight O, or two atoms of that metal, drawn at random from the perfect cell, and the difference is added to the initial-state shift. A defect's cell is aligned with the perfect one on the levels of the half of the atoms that lie furthest from the defect. The atoms described are any hydroxyl's O, the nearest metal to any H on metal and, where electrons are trapped, the nearby metal or pair of metals whose spheres gain most s electrons in r²SCAN. Beside an H, those must also match the metals that hold the electrons in our DFT code. If that leaves no O or no metal, the most changed one is added, which is that within 4 Å whose 1s level the defect moves most, up or down. In, Ga and Zn count as bonded to O within 2.65, 2.35 and 2.5 Å, and to H within 2.45, 2.2 and 2.25, and H to O within 1.3. An initial-state shift can have the wrong sign beside a defect: in our first 450 or so defects, r²SCAN's hole added 0.4 to 1.0 eV at a hydroxyl, and took 0.3 to 1.0 eV from a metal with trapped electrons, 0.2 ± 0.1 from a hydride's metal and 0.1 ± 0.2 from an O beside a vacancy. Beside a charged defect that was alone, with no free carriers, the shifts would be roughly 0.2 eV higher for each positive charge and lower for each negative one, which can be 100% of them, and that isn't added. The few drawn atoms leave the zero of the shifts with a hole unsure by about 0.04 eV, or 8% of a shift of 0.5 eV. In five defects' cells, a cutoff of 600 eV or four k-points moved r²SCAN's shifts by at most 0.01 eV, or 2% of their mean size. Between gases, such shifts were within about 5% of those of PySCF with all electrons, though each metal had only two or three gases. No larger cell was tried, and no second code has repeated a film. Against hydroxyls' measured O 1s shifts in eight crystalline hydroxides and oxyhydroxides, r²SCAN's were 14% (0.16 eV) off on average, mostly too small, which passes our bar of 25%. LAK's and HSE06's were 12% off. In amorphous InGaZnO₄, ZnGa₂O₄ and ZnAl₂O₄, seven separations of O 1s from a metal's line, less the same in that metal's own oxide, were 92% (0.23 eV) off in r²SCAN, which misses that bar, though the sources themselves scatter by 0.1 to 0.3 eV. The shifts of metal–metal bonds in GaSe and InSe had the right sign and were 33% too small, but are too few for a test. No shift at a vacancy or a hydride was checked."], "members": [{"member": "cell 1, site 114", "r²SCAN": 0.0}, {"member": "cell 2, site 156", "r²SCAN": 0.0}, {"member": "cell 3, site 93", "r²SCAN": -3.0}, {"member": "cell 4, site 104", "r²SCAN": 2.0}, {"member": "cell 5, site 164", "r²SCAN": 0.0}, {"member": "cell 6, site 79", "r²SCAN": 0.0}, {"member": "cell 7, site 112", "r²SCAN": -3.0}, {"member": "cell 8, site 138", "r²SCAN": -1.0}]}, {"quantity": "the change from the perfect film in the mean initial-state shift of the O other than a hydroxyl's within 4 Å of the defect at charge +2, in eV", "methods_and_checks": ["Plane-wave PAW DFT in VASP 6.6.1, with the potentials In_d, Ga_d_GW, Zn, O and H, at 450 eV, in a periodic amorphous cell of about 72 metal atoms, made self-consistent at the one k-point (¼, ¼, ¼). Each run begins with a rough one in PBEsol, which in a charged cell gives a BRMIX warning, as it starts from neutral atoms. Every run is a single point at a structure that r²SCAN relaxed in our DFT code, in a cell that a learned potential had quenched. A defect's structure is a minimum from a search about one site. It needn't be the lowest there, nor its charge the stable one. The cell has one defect for about 100 O, and a uniform background cancels any charge. Its O are matched to the perfect film's by the least movement, which also names any vacant site, and a distance from the defect is from the nearest of that site and its H. r²SCAN and LAK are meta-GGAs, and HSE06 is a screened hybrid. A shift is a core electron's binding energy, as XPS sees it, less its element's mean in the perfect cell. An initial-state shift has no hole, and is that of the depth of r²SCAN's 1s level, for the metals too. A shift with the hole comes from the cost in total energy of taking an electron from one atom's O 1s, In 3d, Ga 2p or Zn 2p shell and out of the cell, while the valence electrons relax, without spin, and the atoms and the other core electrons are held. That cost less the 1s level's depth is set against its mean over eight O, or two atoms of that metal, drawn at random from the perfect cell, and the difference is added to the initial-state shift. A defect's cell is aligned with the perfect one on the levels of the half of the atoms that lie furthest from the defect. The atoms described are any hydroxyl's O, the nearest metal to any H on metal and, where electrons are trapped, the nearby metal or pair of metals whose spheres gain most s electrons in r²SCAN. Beside an H, those must also match the metals that hold the electrons in our DFT code. If that leaves no O or no metal, the most changed one is added, which is that within 4 Å whose 1s level the defect moves most, up or down. In, Ga and Zn count as bonded to O within 2.65, 2.35 and 2.5 Å, and to H within 2.45, 2.2 and 2.25, and H to O within 1.3. An initial-state shift can have the wrong sign beside a defect: in our first 450 or so defects, r²SCAN's hole added 0.4 to 1.0 eV at a hydroxyl, and took 0.3 to 1.0 eV from a metal with trapped electrons, 0.2 ± 0.1 from a hydride's metal and 0.1 ± 0.2 from an O beside a vacancy. Beside a charged defect that was alone, with no free carriers, the shifts would be roughly 0.2 eV higher for each positive charge and lower for each negative one, which can be 100% of them, and that isn't added. The few drawn atoms leave the zero of the shifts with a hole unsure by about 0.04 eV, or 8% of a shift of 0.5 eV. In five defects' cells, a cutoff of 600 eV or four k-points moved r²SCAN's shifts by at most 0.01 eV, or 2% of their mean size. Between gases, such shifts were within about 5% of those of PySCF with all electrons, though each metal had only two or three gases. No larger cell was tried, and no second code has repeated a film. Against hydroxyls' measured O 1s shifts in eight crystalline hydroxides and oxyhydroxides, r²SCAN's were 14% (0.16 eV) off on average, mostly too small, which passes our bar of 25%. LAK's and HSE06's were 12% off. In amorphous InGaZnO₄, ZnGa₂O₄ and ZnAl₂O₄, seven separations of O 1s from a metal's line, less the same in that metal's own oxide, were 92% (0.23 eV) off in r²SCAN, which misses that bar, though the sources themselves scatter by 0.1 to 0.3 eV. The shifts of metal–metal bonds in GaSe and InSe had the right sign and were 33% too small, but are too few for a test. No shift at a vacancy or a hydride was checked."], "members": [{"member": "cell 1, site 114", "note": "Its form leaves a lasting rearrangement of the film.", "r²SCAN": 0.0}, {"member": "cell 2, site 156", "r²SCAN": 0.34}, {"member": "cell 3, site 93", "r²SCAN": 0.21}, {"member": "cell 4, site 104", "r²SCAN": 0.22}, {"member": "cell 5, site 164", "note": "Its form leaves a lasting rearrangement of the film.", "r²SCAN": 0.09}, {"member": "cell 6, site 79", "note": "Its form leaves a lasting rearrangement of the film.", "r²SCAN": 0.14}, {"member": "cell 7, site 112", "note": "Its form leaves a lasting rearrangement of the film.", "r²SCAN": 0.07}, {"member": "cell 8, site 138", "r²SCAN": 0.12}]}, {"quantity": "the change from the perfect film in the number of the cell's O other than a hydroxyl's with an initial-state shift of over +0.8 eV at charge +2", "methods_and_checks": ["Plane-wave PAW DFT in VASP 6.6.1, with the potentials In_d, Ga_d_GW, Zn, O and H, at 450 eV, in a periodic amorphous cell of about 72 metal atoms, made self-consistent at the one k-point (¼, ¼, ¼). Each run begins with a rough one in PBEsol, which in a charged cell gives a BRMIX warning, as it starts from neutral atoms. Every run is a single point at a structure that r²SCAN relaxed in our DFT code, in a cell that a learned potential had quenched. A defect's structure is a minimum from a search about one site. It needn't be the lowest there, nor its charge the stable one. The cell has one defect for about 100 O, and a uniform background cancels any charge. Its O are matched to the perfect film's by the least movement, which also names any vacant site, and a distance from the defect is from the nearest of that site and its H. r²SCAN and LAK are meta-GGAs, and HSE06 is a screened hybrid. A shift is a core electron's binding energy, as XPS sees it, less its element's mean in the perfect cell. An initial-state shift has no hole, and is that of the depth of r²SCAN's 1s level, for the metals too. A shift with the hole comes from the cost in total energy of taking an electron from one atom's O 1s, In 3d, Ga 2p or Zn 2p shell and out of the cell, while the valence electrons relax, without spin, and the atoms and the other core electrons are held. That cost less the 1s level's depth is set against its mean over eight O, or two atoms of that metal, drawn at random from the perfect cell, and the difference is added to the initial-state shift. A defect's cell is aligned with the perfect one on the levels of the half of the atoms that lie furthest from the defect. The atoms described are any hydroxyl's O, the nearest metal to any H on metal and, where electrons are trapped, the nearby metal or pair of metals whose spheres gain most s electrons in r²SCAN. Beside an H, those must also match the metals that hold the electrons in our DFT code. If that leaves no O or no metal, the most changed one is added, which is that within 4 Å whose 1s level the defect moves most, up or down. In, Ga and Zn count as bonded to O within 2.65, 2.35 and 2.5 Å, and to H within 2.45, 2.2 and 2.25, and H to O within 1.3. An initial-state shift can have the wrong sign beside a defect: in our first 450 or so defects, r²SCAN's hole added 0.4 to 1.0 eV at a hydroxyl, and took 0.3 to 1.0 eV from a metal with trapped electrons, 0.2 ± 0.1 from a hydride's metal and 0.1 ± 0.2 from an O beside a vacancy. Beside a charged defect that was alone, with no free carriers, the shifts would be roughly 0.2 eV higher for each positive charge and lower for each negative one, which can be 100% of them, and that isn't added. The few drawn atoms leave the zero of the shifts with a hole unsure by about 0.04 eV, or 8% of a shift of 0.5 eV. In five defects' cells, a cutoff of 600 eV or four k-points moved r²SCAN's shifts by at most 0.01 eV, or 2% of their mean size. Between gases, such shifts were within about 5% of those of PySCF with all electrons, though each metal had only two or three gases. No larger cell was tried, and no second code has repeated a film. Against hydroxyls' measured O 1s shifts in eight crystalline hydroxides and oxyhydroxides, r²SCAN's were 14% (0.16 eV) off on average, mostly too small, which passes our bar of 25%. LAK's and HSE06's were 12% off. In amorphous InGaZnO₄, ZnGa₂O₄ and ZnAl₂O₄, seven separations of O 1s from a metal's line, less the same in that metal's own oxide, were 92% (0.23 eV) off in r²SCAN, which misses that bar, though the sources themselves scatter by 0.1 to 0.3 eV. The shifts of metal–metal bonds in GaSe and InSe had the right sign and were 33% too small, but are too few for a test. No shift at a vacancy or a hydride was checked."], "members": [{"member": "cell 1, site 114", "note": "Its form leaves a lasting rearrangement of the film.", "r²SCAN": 1.0}, {"member": "cell 2, site 156", "r²SCAN": 7.0}, {"member": "cell 3, site 93", "r²SCAN": -1.0}, {"member": "cell 4, site 104", "r²SCAN": 2.0}, {"member": "cell 5, site 164", "note": "Its form leaves a lasting rearrangement of the film.", "r²SCAN": 2.0}, {"member": "cell 6, site 79", "note": "Its form leaves a lasting rearrangement of the film.", "r²SCAN": 3.0}, {"member": "cell 7, site 112", "note": "Its form leaves a lasting rearrangement of the film.", "r²SCAN": 1.0}, {"member": "cell 8, site 138", "r²SCAN": 0.0}]}, {"quantity": "the Ga 2p shift of the nearest metal to an H on metal at charge 0, with the hole, in eV", "methods_and_checks": ["Plane-wave PAW DFT in VASP 6.6.1, with the potentials In_d, Ga_d_GW, Zn, O and H, at 450 eV, in a periodic amorphous cell of about 72 metal atoms, made self-consistent at the one k-point (¼, ¼, ¼). Each run begins with a rough one in PBEsol, which in a charged cell gives a BRMIX warning, as it starts from neutral atoms. Every run is a single point at a structure that r²SCAN relaxed in our DFT code, in a cell that a learned potential had quenched. A defect's structure is a minimum from a search about one site. It needn't be the lowest there, nor its charge the stable one. The cell has one defect for about 100 O, and a uniform background cancels any charge. Its O are matched to the perfect film's by the least movement, which also names any vacant site, and a distance from the defect is from the nearest of that site and its H. r²SCAN and LAK are meta-GGAs, and HSE06 is a screened hybrid. A shift is a core electron's binding energy, as XPS sees it, less its element's mean in the perfect cell. An initial-state shift has no hole, and is that of the depth of r²SCAN's 1s level, for the metals too. A shift with the hole comes from the cost in total energy of taking an electron from one atom's O 1s, In 3d, Ga 2p or Zn 2p shell and out of the cell, while the valence electrons relax, without spin, and the atoms and the other core electrons are held. That cost less the 1s level's depth is set against its mean over eight O, or two atoms of that metal, drawn at random from the perfect cell, and the difference is added to the initial-state shift. A defect's cell is aligned with the perfect one on the levels of the half of the atoms that lie furthest from the defect. The atoms described are any hydroxyl's O, the nearest metal to any H on metal and, where electrons are trapped, the nearby metal or pair of metals whose spheres gain most s electrons in r²SCAN. Beside an H, those must also match the metals that hold the electrons in our DFT code. If that leaves no O or no metal, the most changed one is added, which is that within 4 Å whose 1s level the defect moves most, up or down. In, Ga and Zn count as bonded to O within 2.65, 2.35 and 2.5 Å, and to H within 2.45, 2.2 and 2.25, and H to O within 1.3. An initial-state shift can have the wrong sign beside a defect: in our first 450 or so defects, r²SCAN's hole added 0.4 to 1.0 eV at a hydroxyl, and took 0.3 to 1.0 eV from a metal with trapped electrons, 0.2 ± 0.1 from a hydride's metal and 0.1 ± 0.2 from an O beside a vacancy. Beside a charged defect that was alone, with no free carriers, the shifts would be roughly 0.2 eV higher for each positive charge and lower for each negative one, which can be 100% of them, and that isn't added. The few drawn atoms leave the zero of the shifts with a hole unsure by about 0.04 eV, or 8% of a shift of 0.5 eV. In five defects' cells, a cutoff of 600 eV or four k-points moved r²SCAN's shifts by at most 0.01 eV, or 2% of their mean size. Between gases, such shifts were within about 5% of those of PySCF with all electrons, though each metal had only two or three gases. No larger cell was tried, and no second code has repeated a film. Against hydroxyls' measured O 1s shifts in eight crystalline hydroxides and oxyhydroxides, r²SCAN's were 14% (0.16 eV) off on average, mostly too small, which passes our bar of 25%. LAK's and HSE06's were 12% off. In amorphous InGaZnO₄, ZnGa₂O₄ and ZnAl₂O₄, seven separations of O 1s from a metal's line, less the same in that metal's own oxide, were 92% (0.23 eV) off in r²SCAN, which misses that bar, though the sources themselves scatter by 0.1 to 0.3 eV. The shifts of metal–metal bonds in GaSe and InSe had the right sign and were 33% too small, but are too few for a test. No shift at a vacancy or a hydride was checked."], "members": [{"r²SCAN": 0.35, "LAK": 0.37, "HSE06": 0.37}, {"r²SCAN": 0.06, "LAK": 0.07, "HSE06": 0.06}, {"member": "cell 2, site 156, Ga 12 (3 O and 1 H)", "r²SCAN": 0.11, "LAK": 0.13, "HSE06": 0.09}, {"member": "cell 2, site 156, Ga 37 (3 O and 1 H)", "r²SCAN": 0.06, "LAK": 0.09, "HSE06": 0.06}, {"member": "cell 3, site 93, Ga 21 (4 O and 1 H)", "r²SCAN": -0.66, "LAK": -0.65, "HSE06": -0.7}, {"member": "cell 3, site 93, Ga 40 (3 O and 1 H)", "r²SCAN": -0.01, "LAK": -0.02, "HSE06": -0.03}, {"member": "cell 4, site 104, Ga 18 (3 O and 1 H)", "r²SCAN": -0.2, "LAK": -0.22, "HSE06": -0.22}, {"member": "cell 4, site 104, Ga 34 (3 O and 1 H)", "r²SCAN": 0.26, "LAK": 0.29, "HSE06": 0.25}, {"member": "cell 5, site 164, Ga 15 (3 O and 1 H)", "r²SCAN": -0.07, "LAK": -0.04, "HSE06": -0.08}, {"member": "cell 5, site 164, Ga 21 (3 O and 1 H)", "r²SCAN": -0.24, "LAK": -0.23, "HSE06": -0.27}, {"member": "cell 6, site 79, Ga 24 (3 O and 1 H)", "r²SCAN": 0.42, "LAK": 0.42}, {"member": "cell 6, site 79, Ga 40 (3 O and 1 H)", "r²SCAN": -0.41, "LAK": -0.44, "HSE06": -0.47}, {"member": "cell 7, site 112, Ga 13 (3 O and 1 H)", "r²SCAN": -0.71, "LAK": -0.72, "HSE06": -0.76}, {"member": "cell 7, site 112, Ga 41 (4 O and 2 H)", "r²SCAN": -0.26, "LAK": -0.23, "HSE06": -0.26}, {"member": "cell 8, site 138, Ga 13 (4 O and 1 H)", "r²SCAN": -0.11, "LAK": -0.06, "HSE06": -0.1}]}, {"quantity": "the Ga 2p shift of the nearest metal to an H on metal at charge +2, with the hole, in eV", "methods_and_checks": ["Plane-wave PAW DFT in VASP 6.6.1, with the potentials In_d, Ga_d_GW, Zn, O and H, at 450 eV, in a periodic amorphous cell of about 72 metal atoms, made self-consistent at the one k-point (¼, ¼, ¼). Each run begins with a rough one in PBEsol, which in a charged cell gives a BRMIX warning, as it starts from neutral atoms. Every run is a single point at a structure that r²SCAN relaxed in our DFT code, in a cell that a learned potential had quenched. A defect's structure is a minimum from a search about one site. It needn't be the lowest there, nor its charge the stable one. The cell has one defect for about 100 O, and a uniform background cancels any charge. Its O are matched to the perfect film's by the least movement, which also names any vacant site, and a distance from the defect is from the nearest of that site and its H. r²SCAN and LAK are meta-GGAs, and HSE06 is a screened hybrid. A shift is a core electron's binding energy, as XPS sees it, less its element's mean in the perfect cell. An initial-state shift has no hole, and is that of the depth of r²SCAN's 1s level, for the metals too. A shift with the hole comes from the cost in total energy of taking an electron from one atom's O 1s, In 3d, Ga 2p or Zn 2p shell and out of the cell, while the valence electrons relax, without spin, and the atoms and the other core electrons are held. That cost less the 1s level's depth is set against its mean over eight O, or two atoms of that metal, drawn at random from the perfect cell, and the difference is added to the initial-state shift. A defect's cell is aligned with the perfect one on the levels of the half of the atoms that lie furthest from the defect. The atoms described are any hydroxyl's O, the nearest metal to any H on metal and, where electrons are trapped, the nearby metal or pair of metals whose spheres gain most s electrons in r²SCAN. Beside an H, those must also match the metals that hold the electrons in our DFT code. If that leaves no O or no metal, the most changed one is added, which is that within 4 Å whose 1s level the defect moves most, up or down. In, Ga and Zn count as bonded to O within 2.65, 2.35 and 2.5 Å, and to H within 2.45, 2.2 and 2.25, and H to O within 1.3. An initial-state shift can have the wrong sign beside a defect: in our first 450 or so defects, r²SCAN's hole added 0.4 to 1.0 eV at a hydroxyl, and took 0.3 to 1.0 eV from a metal with trapped electrons, 0.2 ± 0.1 from a hydride's metal and 0.1 ± 0.2 from an O beside a vacancy. Beside a charged defect that was alone, with no free carriers, the shifts would be roughly 0.2 eV higher for each positive charge and lower for each negative one, which can be 100% of them, and that isn't added. The few drawn atoms leave the zero of the shifts with a hole unsure by about 0.04 eV, or 8% of a shift of 0.5 eV. In five defects' cells, a cutoff of 600 eV or four k-points moved r²SCAN's shifts by at most 0.01 eV, or 2% of their mean size. Between gases, such shifts were within about 5% of those of PySCF with all electrons, though each metal had only two or three gases. No larger cell was tried, and no second code has repeated a film. Against hydroxyls' measured O 1s shifts in eight crystalline hydroxides and oxyhydroxides, r²SCAN's were 14% (0.16 eV) off on average, mostly too small, which passes our bar of 25%. LAK's and HSE06's were 12% off. In amorphous InGaZnO₄, ZnGa₂O₄ and ZnAl₂O₄, seven separations of O 1s from a metal's line, less the same in that metal's own oxide, were 92% (0.23 eV) off in r²SCAN, which misses that bar, though the sources themselves scatter by 0.1 to 0.3 eV. The shifts of metal–metal bonds in GaSe and InSe had the right sign and were 33% too small, but are too few for a test. No shift at a vacancy or a hydride was checked."], "members": [{"note": "Its form leaves a lasting rearrangement of the film.", "HSE06": 0.5}, {"member": "cell 2, site 156, Ga 5 (4 O and 1 H)", "r²SCAN": 0.73, "LAK": 0.81, "HSE06": 0.78}, {"member": "cell 3, site 93, Ga 40 (3 O and 1 H)", "r²SCAN": 0.19, "LAK": 0.21, "HSE06": 0.18}, {"member": "cell 4, site 104, Ga 47 (3 O and 1 H)", "r²SCAN": 0.52, "LAK": 0.55, "HSE06": 0.55}, {"member": "cell 5, site 164, Ga 15 (3 O and 1 H)", "note": "Its form leaves a lasting rearrangement of the film.", "r²SCAN": -0.08, "LAK": -0.06, "HSE06": -0.1}, {"member": "cell 6, site 79, Ga 40 (3 O and 1 H)", "note": "Its form leaves a lasting rearrangement of the film.", "r²SCAN": 0.09, "LAK": 0.07, "HSE06": 0.05}, {"member": "cell 7, site 112, Ga 41 (4 O and 1 H)", "note": "Its form leaves a lasting rearrangement of the film.", "r²SCAN": 0.02, "LAK": 0.05, "HSE06": 0.01}]}, {"quantity": "the O 1s shift of the most changed O within 4 Å at charge 0, with the hole, in eV", "methods_and_checks": ["Plane-wave PAW DFT in VASP 6.6.1, with the potentials In_d, Ga_d_GW, Zn, O and H, at 450 eV, in a periodic amorphous cell of about 72 metal atoms, made self-consistent at the one k-point (¼, ¼, ¼). Each run begins with a rough one in PBEsol, which in a charged cell gives a BRMIX warning, as it starts from neutral atoms. Every run is a single point at a structure that r²SCAN relaxed in our DFT code, in a cell that a learned potential had quenched. A defect's structure is a minimum from a search about one site. It needn't be the lowest there, nor its charge the stable one. The cell has one defect for about 100 O, and a uniform background cancels any charge. Its O are matched to the perfect film's by the least movement, which also names any vacant site, and a distance from the defect is from the nearest of that site and its H. r²SCAN and LAK are meta-GGAs, and HSE06 is a screened hybrid. A shift is a core electron's binding energy, as XPS sees it, less its element's mean in the perfect cell. An initial-state shift has no hole, and is that of the depth of r²SCAN's 1s level, for the metals too. A shift with the hole comes from the cost in total energy of taking an electron from one atom's O 1s, In 3d, Ga 2p or Zn 2p shell and out of the cell, while the valence electrons relax, without spin, and the atoms and the other core electrons are held. That cost less the 1s level's depth is set against its mean over eight O, or two atoms of that metal, drawn at random from the perfect cell, and the difference is added to the initial-state shift. A defect's cell is aligned with the perfect one on the levels of the half of the atoms that lie furthest from the defect. The atoms described are any hydroxyl's O, the nearest metal to any H on metal and, where electrons are trapped, the nearby metal or pair of metals whose spheres gain most s electrons in r²SCAN. Beside an H, those must also match the metals that hold the electrons in our DFT code. If that leaves no O or no metal, the most changed one is added, which is that within 4 Å whose 1s level the defect moves most, up or down. In, Ga and Zn count as bonded to O within 2.65, 2.35 and 2.5 Å, and to H within 2.45, 2.2 and 2.25, and H to O within 1.3. An initial-state shift can have the wrong sign beside a defect: in our first 450 or so defects, r²SCAN's hole added 0.4 to 1.0 eV at a hydroxyl, and took 0.3 to 1.0 eV from a metal with trapped electrons, 0.2 ± 0.1 from a hydride's metal and 0.1 ± 0.2 from an O beside a vacancy. Beside a charged defect that was alone, with no free carriers, the shifts would be roughly 0.2 eV higher for each positive charge and lower for each negative one, which can be 100% of them, and that isn't added. The few drawn atoms leave the zero of the shifts with a hole unsure by about 0.04 eV, or 8% of a shift of 0.5 eV. In five defects' cells, a cutoff of 600 eV or four k-points moved r²SCAN's shifts by at most 0.01 eV, or 2% of their mean size. Between gases, such shifts were within about 5% of those of PySCF with all electrons, though each metal had only two or three gases. No larger cell was tried, and no second code has repeated a film. Against hydroxyls' measured O 1s shifts in eight crystalline hydroxides and oxyhydroxides, r²SCAN's were 14% (0.16 eV) off on average, mostly too small, which passes our bar of 25%. LAK's and HSE06's were 12% off. In amorphous InGaZnO₄, ZnGa₂O₄ and ZnAl₂O₄, seven separations of O 1s from a metal's line, less the same in that metal's own oxide, were 92% (0.23 eV) off in r²SCAN, which misses that bar, though the sources themselves scatter by 0.1 to 0.3 eV. The shifts of metal–metal bonds in GaSe and InSe had the right sign and were 33% too small, but are too few for a test. No shift at a vacancy or a hydride was checked."], "members": [{"r²SCAN": 0.13, "LAK": 0.13, "HSE06": 0.14}, {"member": "cell 2, site 156, O 152 (Ga3)", "r²SCAN": 0.47, "LAK": 0.5, "HSE06": 0.5}, {"member": "cell 3, site 93, O 104 (Ga2Zn2)", "r²SCAN": -0.06, "LAK": -0.08, "HSE06": -0.07}, {"member": "cell 4, site 104, O 87 (Ga2Zn2)", "r²SCAN": 0.48, "LAK": 0.46}, {"member": "cell 5, site 164, O 116 (Ga2Zn)", "r²SCAN": -0.06, "LAK": -0.06, "HSE06": -0.08}, {"member": "cell 6, site 79, O 90 (Ga2Zn)", "r²SCAN": -0.41, "LAK": -0.43, "HSE06": -0.43}, {"member": "cell 7, site 112, O 91 (Ga3)", "r²SCAN": -0.17, "LAK": -0.16, "HSE06": -0.18}, {"member": "cell 8, site 138, O 74 (Ga3Zn)", "r²SCAN": 0.27, "LAK": 0.26, "HSE06": 0.28}]}, {"quantity": "the O 1s shift of a hydroxyl's O at charge +2, with the hole, in eV", "methods_and_checks": ["Plane-wave PAW DFT in VASP 6.6.1, with the potentials In_d, Ga_d_GW, Zn, O and H, at 450 eV, in a periodic amorphous cell of about 72 metal atoms, made self-consistent at the one k-point (¼, ¼, ¼). Each run begins with a rough one in PBEsol, which in a charged cell gives a BRMIX warning, as it starts from neutral atoms. Every run is a single point at a structure that r²SCAN relaxed in our DFT code, in a cell that a learned potential had quenched. A defect's structure is a minimum from a search about one site. It needn't be the lowest there, nor its charge the stable one. The cell has one defect for about 100 O, and a uniform background cancels any charge. Its O are matched to the perfect film's by the least movement, which also names any vacant site, and a distance from the defect is from the nearest of that site and its H. r²SCAN and LAK are meta-GGAs, and HSE06 is a screened hybrid. A shift is a core electron's binding energy, as XPS sees it, less its element's mean in the perfect cell. An initial-state shift has no hole, and is that of the depth of r²SCAN's 1s level, for the metals too. A shift with the hole comes from the cost in total energy of taking an electron from one atom's O 1s, In 3d, Ga 2p or Zn 2p shell and out of the cell, while the valence electrons relax, without spin, and the atoms and the other core electrons are held. That cost less the 1s level's depth is set against its mean over eight O, or two atoms of that metal, drawn at random from the perfect cell, and the difference is added to the initial-state shift. A defect's cell is aligned with the perfect one on the levels of the half of the atoms that lie furthest from the defect. The atoms described are any hydroxyl's O, the nearest metal to any H on metal and, where electrons are trapped, the nearby metal or pair of metals whose spheres gain most s electrons in r²SCAN. Beside an H, those must also match the metals that hold the electrons in our DFT code. If that leaves no O or no metal, the most changed one is added, which is that within 4 Å whose 1s level the defect moves most, up or down. In, Ga and Zn count as bonded to O within 2.65, 2.35 and 2.5 Å, and to H within 2.45, 2.2 and 2.25, and H to O within 1.3. An initial-state shift can have the wrong sign beside a defect: in our first 450 or so defects, r²SCAN's hole added 0.4 to 1.0 eV at a hydroxyl, and took 0.3 to 1.0 eV from a metal with trapped electrons, 0.2 ± 0.1 from a hydride's metal and 0.1 ± 0.2 from an O beside a vacancy. Beside a charged defect that was alone, with no free carriers, the shifts would be roughly 0.2 eV higher for each positive charge and lower for each negative one, which can be 100% of them, and that isn't added. The few drawn atoms leave the zero of the shifts with a hole unsure by about 0.04 eV, or 8% of a shift of 0.5 eV. In five defects' cells, a cutoff of 600 eV or four k-points moved r²SCAN's shifts by at most 0.01 eV, or 2% of their mean size. Between gases, such shifts were within about 5% of those of PySCF with all electrons, though each metal had only two or three gases. No larger cell was tried, and no second code has repeated a film. Against hydroxyls' measured O 1s shifts in eight crystalline hydroxides and oxyhydroxides, r²SCAN's were 14% (0.16 eV) off on average, mostly too small, which passes our bar of 25%. LAK's and HSE06's were 12% off. In amorphous InGaZnO₄, ZnGa₂O₄ and ZnAl₂O₄, seven separations of O 1s from a metal's line, less the same in that metal's own oxide, were 92% (0.23 eV) off in r²SCAN, which misses that bar, though the sources themselves scatter by 0.1 to 0.3 eV. The shifts of metal–metal bonds in GaSe and InSe had the right sign and were 33% too small, but are too few for a test. No shift at a vacancy or a hydride was checked."], "members": [{"note": "Its form leaves a lasting rearrangement of the film."}, {"member": "cell 2, site 156, O 130 (GaZn2)", "r²SCAN": 2.0, "LAK": 2.14, "HSE06": 2.05}, {"member": "cell 3, site 93, O 117 (GaZn)", "r²SCAN": 0.66, "LAK": 0.78, "HSE06": 0.66}, {"member": "cell 4, site 104, O 116 (Ga2)", "r²SCAN": 1.97, "LAK": 2.12, "HSE06": 2.01}, {"member": "cell 5, site 164, O 110 (Ga2Zn)", "note": "Its form leaves a lasting rearrangement of the film.", "r²SCAN": 1.72, "LAK": 1.82, "HSE06": 1.74}, {"member": "cell 6, site 79, O 79 (Ga2)", "note": "Its form leaves a lasting rearrangement of the film.", "r²SCAN": 2.17, "LAK": 2.31, "HSE06": 2.22}, {"member": "cell 7, site 112, O 138 (Ga2Zn)", "note": "Its form leaves a lasting rearrangement of the film.", "r²SCAN": 2.17, "LAK": 2.26, "HSE06": 2.22}, {"member": "cell 8, site 138, O 73 (Ga2)", "r²SCAN": 1.79, "LAK": 1.91, "HSE06": 1.84}]}]}